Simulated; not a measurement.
{"material": "amorphous Tm₀.₉La₀.₁O₁.₅ on Ga₂AsSb", "family": "amorphous insulators on silicon, germanium and other cubic channels", "design": {"channel": "Ga2AsSb", "host": "Tm", "guest": "La", "share": 0.1, "nitrogen": 0}, "what": "one cell of amorphous Tm₀.₉La₀.₁O₁.₅", "formula": "La4Tm36O60", "method": "Quenched from the melt with the learned potential PET-MAD, which also gave the vibrations, and relaxed with its cell in r²SCAN (our DFT code). The gap with vibrations is from one snapshot, so its difference from the gap at rest is noisy. A gap is at Γ. It passes over one filled level for every 20 anions, and up to as many empty ones that are spread over fewer than ten atoms. The optical permittivity is from r²SCAN in VASP.", "check_against_measurements": {"summary": "This method failed its check, against internal photoemission from one group on 12 channels and photoemission from seven groups on silicon. Between channels, a change in the insulator's conduction edge over the channel's valence edge was 0.68 eV off (root mean square), where 0.5 was allowed and predicting no change gives 0.70. A change of insulator was 0.69 eV off for electrons, against 0.64, and 0.87 for holes, against 0.92. Without silica, both were about twice as far off as predicting no change. Against internal photoemission, the conduction edges of insulators other than silica lay 0.5 eV too low on silicon, on average, and 0.5 eV too high on germanium. Barriers for holes were 0.7 eV too high on average, and Al₂O₃'s and HfO₂'s on silicon 0.9 to 2.3 eV too high. Nine of the alloy channels weren't compared, SiGe among them. The channel's gap, which the barrier for electrons subtracts, is unchecked, as are the density, the permittivity and the bonds.", "properties": {}}, "known_limit": "Where our DFT code holds a lanthanide's 4f shell in the core, it uses pslibrary's PAW files with an added f projector. That projector was set by agreement with VASP, so a repeat in VASP isn't wholly independent.", "caveats": ["The learned potential treated Tm as Lu. DFT has Tm with its 4f shell in the core, so the edges leave out any 4f levels.", "By our own rule, a cell is partly crystallised if its cations' strongest Bragg peak is over half a perfect crystal's. Glassy ones have 0.15 to 0.4 of it, and some lie between.", "The hybrid's gaps of these glasses can miss those of real films by about 2 eV either way. Silica's is 9.9 eV against a measured 8.9 (Afanas'ev and Stesmans, 2000)."], "quench_ps": 14.1, "partly_crystallised": false, "density_g_cm3": 8.661, "optical_permittivity_zz": 3.83, "gap_ev": {"r2scan": 3.947, "hse06": 4.951, "dielectric_dependent_pbe0": 5.784, "dielectric_dependent_pbe0_with_vibrations": 5.628}, "cations": {"La": {"anions_around": 6.25, "median_bond_angstrom": 2.465}, "Tm": {"anions_around": 5.944, "median_bond_angstrom": 2.231}}, "largest_force_left_ev_angstrom": 0.027, "structure_from_learned_potential": {"lattice_angstrom": [[11.271, 0.0, 0.0], [0.0, 11.271, 0.0], [0.0, 0.0, 11.271]], "sites_fractional": [["Tm", 0.0761, 0.754, 0.1858], ["Tm", 0.9546, 0.3396, 0.7976], ["O", 0.8279, 0.3867, 0.6608], ["La", 0.0951, 0.1063, 0.2337], ["Tm", 0.3695, 0.6202, 0.3542], ["O", 0.3032, 0.4953, 0.2277], ["Tm", 0.8026, 0.1988, 0.2696], ["Tm", 0.5989, 0.6832, 0.1388], ["O", 0.5945, 0.5045, 0.1978], ["O", 0.987, 0.9288, 0.1461], ["Tm", 0.432, 0.6706, 0.8101], ["O", 0.2535, 0.0024, 0.5829], ["Tm", 0.8806, 0.6023, 0.9686], ["Tm", 0.3837, 0.9516, 0.7128], ["O", 0.0243, 0.2208, 0.6379], ["O", 0.429, 0.7187, 0.2077], ["O", 0.783, 0.8993, 0.8185], ["Tm", 0.3354, 0.6112, 0.076], ["O", 0.7652, 0.006, 0.0486], ["O", 0.2682, 0.4886, 0.4911], ["Tm", 0.5319, 0.1198, 0.1807], ["Tm", 0.4726, 0.4513, 0.6212], ["Tm", 0.6141, 0.9853, 0.897], ["O", 0.8226, 0.4847, 0.1084], ["O", 0.2153, 0.128, 0.065], ["O", 0.3249, 0.5299, 0.7168], ["O", 0.5616, 0.6254, 0.6732], ["O", 0.9501, 0.1521, 0.3837], ["Tm", 0.0934, 0.0811, 0.5218], ["O", 0.7835, 0.6325, 0.5169], ["Tm", 0.654, 0.0322, 0.5057], ["O", 0.9615, 0.9549, 0.5777], ["La", 0.836, 0.5691, 0.3172], ["O", 0.5652, 0.2992, 0.528], ["La", 0.7902, 0.8915, 0.2314], ["Tm", 0.0244, 0.8148, 0.4692], ["Tm", 0.1682, 0.8082, 0.8837], ["Tm", 0.8923, 0.2922, 0.5102], ["O", 0.3616, 0.2869, 0.6428], ["Tm", 0.3314, 0.9625, 0.0771], ["O", 0.6765, 0.7333, 0.3065], ["O", 0.0322, 0.947, 0.8505], ["Tm", 0.3152, 0.3141, 0.1463], ["Tm", 0.8064, 0.182, 0.9895], ["Tm", 0.6815, 0.2742, 0.7187], ["Tm", 0.5835, 0.3865, 0.3491], ["O", 0.0733, 0.4643, 0.7082], ["O", 0.6755, 0.8605, 0.5677], ["O", 0.3597, 0.0262, 0.2579], ["O", 0.7233, 0.1263, 0.8276], ["O", 0.2553, 0.6426, 0.9115], ["O", 0.5346, 0.8377, 0.8018], ["O", 0.5173, 0.5327, 0.4433], ["O", 0.4584, 0.2315, 0.0351], ["O", 0.0595, 0.6963, 0.6073], ["O", 0.134, 0.9474, 0.3792], ["O", 0.9292, 0.7621, 0.3184], ["Tm", 0.8823, 0.0388, 0.7292], ["Tm", 0.7019, 0.7554, 0.7266], ["O", 0.5364, 0.3727, 0.7971], ["O", 0.8343, 0.6317, 0.7899], ["Tm", 0.3249, 0.9226, 0.4168], ["O", 0.0214, 0.4551, 0.9431], ["O", 0.0319, 0.5601, 0.209], ["O", 0.4486, 0.2637, 0.2948], ["O", 0.9583, 0.1665, 0.8749], ["Tm", 0.2402, 0.6572, 0.5904], ["Tm", 0.1865, 0.3429, 0.6104], ["O", 0.2013, 0.2734, 0.8194], ["O", 0.1819, 0.6925, 0.3747], ["O", 0.3219, 0.424, 0.9946], ["O", 0.205, 0.2281, 0.4537], ["O", 0.0152, 0.7304, 0.9931], ["O", 0.2324, 0.8031, 0.0817], ["O", 0.6783, 0.06, 0.3184], ["O", 0.7725, 0.1477, 0.5947], ["O", 0.4847, 0.0933, 0.7924], ["O", 0.3986, 0.7576, 0.4867], ["Tm", 0.9214, 0.565, 0.6288], ["Tm", 0.8989, 0.8851, 0.9734], ["O", 0.5172, 0.9689, 0.0622], ["O", 0.2782, 0.9709, 0.8827], ["O", 0.9863, 0.4556, 0.458], ["O", 0.9307, 0.2147, 0.1346], ["Tm", 0.3949, 0.2, 0.4778], ["O", 0.772, 0.7469, 0.0608], ["Tm", 0.1387, 0.1078, 0.8943], ["Tm", 0.1417, 0.4741, 0.3435], ["Tm", 0.1978, 0.4735, 0.8597], ["La", 0.6104, 0.407, 0.0115], ["O", 0.5057, 0.6157, 0.9826], ["O", 0.7782, 0.3487, 0.8935], ["O", 0.293, 0.7808, 0.7289], ["O", 0.7719, 0.3536, 0.3635], ["Tm", 0.3983, 0.2515, 0.8436], ["O", 0.4691, 0.0283, 0.5087], ["O", 0.6778, 0.2406, 0.133], ["Tm", 0.6061, 0.702, 0.4849], ["Tm", 0.9917, 0.3952, 0.1143], ["O", 0.1359, 0.3235, 0.2187]]}, "structure_after_r2scan": {"lattice_angstrom": [[11.372, -0.082, -0.157], [-0.082, 11.184, 0.501], [-0.157, 0.501, 11.478]], "sites_fractional": [["Tm", 0.0507, 0.7192, 0.1557], ["Tm", 0.9358, 0.3338, 0.8043], ["O", 0.8123, 0.3814, 0.6614], ["La", 0.0745, 0.0871, 0.2079], ["Tm", 0.3483, 0.6409, 0.3546], ["O", 0.3853, 0.4642, 0.2303], ["Tm", 0.7888, 0.2058, 0.2833], ["Tm", 0.5847, 0.6792, 0.1266], ["O", 0.6419, 0.5039, 0.1857], ["O", 0.9759, 0.9141, 0.1267], ["Tm", 0.4201, 0.6635, 0.8087], ["O", 0.265, 0.0386, 0.5762], ["Tm", 0.8688, 0.5851, 0.9601], ["Tm", 0.3834, 0.9576, 0.713], ["O", 0.0154, 0.2093, 0.6547], ["O", 0.4114, 0.7299, 0.1797], ["O", 0.7692, 0.9144, 0.8041], ["Tm", 0.304, 0.6025, 0.0883], ["O", 0.7628, 0.0052, 0.0312], ["O", 0.2603, 0.5017, 0.4966], ["Tm", 0.5287, 0.1056, 0.1863], ["Tm", 0.4638, 0.4587, 0.6178], ["Tm", 0.6163, 0.9749, 0.9031], ["O", 0.9531, 0.5384, 0.1436], ["O", 0.2205, 0.0908, 0.074], ["O", 0.3207, 0.5166, 0.726], ["O", 0.5475, 0.6316, 0.6693], ["O", 0.9428, 0.1701, 0.3963], ["Tm", 0.0918, 0.0978, 0.5102], ["O", 0.7775, 0.6051, 0.4959], ["Tm", 0.6514, 0.0134, 0.4956], ["O", 0.9721, 0.9575, 0.5697], ["La", 0.8248, 0.5572, 0.3128], ["O", 0.5494, 0.3094, 0.5297], ["La", 0.7863, 0.8833, 0.2177], ["Tm", 0.03, 0.823, 0.457], ["Tm", 0.1604, 0.8121, 0.8758], ["Tm", 0.8821, 0.2992, 0.5128], ["O", 0.364, 0.2816, 0.6541], ["Tm", 0.3382, 0.9228, 0.097], ["O", 0.6723, 0.728, 0.2884], ["O", 0.023, 0.9705, 0.8467], ["Tm", 0.3194, 0.3029, 0.162], ["Tm", 0.8127, 0.1923, 0.0055], ["Tm", 0.6624, 0.2531, 0.6952], ["Tm", 0.5524, 0.399, 0.3391], ["O", 0.0675, 0.464, 0.698], ["O", 0.6931, 0.8424, 0.5602], ["O", 0.3731, 0.9987, 0.2582], ["O", 0.799, 0.1761, 0.8175], ["O", 0.2505, 0.6424, 0.9032], ["O", 0.526, 0.8345, 0.8116], ["O", 0.5016, 0.5408, 0.438], ["O", 0.4441, 0.251, 0.0321], ["O", 0.032, 0.7004, 0.6055], ["O", 0.132, 0.9785, 0.3779], ["O", 0.9397, 0.7502, 0.3089], ["Tm", 0.8899, 0.04, 0.7056], ["Tm", 0.6837, 0.7603, 0.7304], ["O", 0.5445, 0.3623, 0.7954], ["O", 0.8163, 0.6342, 0.781], ["Tm", 0.3245, 0.9221, 0.4275], ["O", 0.0089, 0.4723, 0.9149], ["O", 0.1839, 0.5986, 0.2436], ["O", 0.4542, 0.2333, 0.307], ["O", 0.003, 0.2209, 0.9573], ["Tm", 0.205, 0.6436, 0.6073], ["Tm", 0.187, 0.3383, 0.6339], ["O", 0.2174, 0.277, 0.8275], ["O", 0.212, 0.7552, 0.4458], ["O", 0.2216, 0.4258, 0.042], ["O", 0.2035, 0.2632, 0.4681], ["O", 0.9993, 0.7294, 0.9628], ["O", 0.2051, 0.7921, 0.0615], ["O", 0.6795, 0.0417, 0.3102], ["O", 0.7569, 0.1366, 0.5829], ["O", 0.5243, 0.1016, 0.7848], ["O", 0.4457, 0.7822, 0.4295], ["Tm", 0.8982, 0.5684, 0.6329], ["Tm", 0.8888, 0.8837, 0.9578], ["O", 0.5169, 0.9693, 0.0595], ["O", 0.2823, 0.9774, 0.8704], ["O", 0.984, 0.4498, 0.4415], ["O", 0.9166, 0.225, 0.1585], ["Tm", 0.3895, 0.1949, 0.4983], ["O", 0.756, 0.7403, 0.0427], ["Tm", 0.143, 0.111, 0.9039], ["Tm", 0.1458, 0.4299, 0.3592], ["Tm", 0.1865, 0.4708, 0.8617], ["La", 0.5966, 0.4041, 0.0076], ["O", 0.4847, 0.5932, 0.9853], ["O", 0.7948, 0.3893, 0.9515], ["O", 0.2902, 0.7862, 0.7115], ["O", 0.7481, 0.3523, 0.373], ["Tm", 0.4088, 0.2352, 0.8394], ["O", 0.4758, 0.0212, 0.5339], ["O", 0.6716, 0.2291, 0.1272], ["Tm", 0.6093, 0.6973, 0.4712], ["Tm", 0.0302, 0.3747, 0.0861], ["O", 0.1441, 0.2963, 0.229]]}, "run_times": ["r²SCAN and HSE06 on the channel's crystal in our DFT code (8 atoms): 91 s on 16 vCPUs (AMD EPYC).", "melt, quench and vibrations of the glass with PET-MAD, 6 runs (100 atoms): 745 to 1,384 s each on 4 vCPUs (AMD EPYC, Intel Xeon).", "r²SCAN relaxation of the glass in our DFT code, 6 runs (100 atoms): 175 to 673 s each on 16 vCPUs (AMD EPYC, Intel Xeon).", "levels of the glass in our DFT code, once with HSE06 and twice with dielectric-dependent PBE0, 6 runs (100 atoms): 272 to 358 s each on 16 vCPUs (AMD EPYC, Intel Xeon).", "melt and quench of the insulator on the channel with PET-MAD, 10 runs (235 atoms): 714 to 1,458 s each on 16 vCPUs (AMD EPYC, Intel Xeon).", "r²SCAN relaxation of the stack in our DFT code, 10 runs (235 atoms): 340 to 862 s each on 16 vCPUs (AMD EPYC, Intel Xeon)."]}